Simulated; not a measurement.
{"material": "amorphous Sb₄₈Ge₁₇Te₃₅", "nominal_atomic_percent": {"Ge": 17.0, "Sb": 48.0, "Te": 35.0}, "how_its_cells_were_made": "A learned potential (a NEP) cooled 6 melts of about 100 atoms (starting temperature 1200 K) at 0.7 to 2.1 K/ps, under 0.3 GPa, and another, PET-MAD, annealed them. VASP, in r²SCAN+rVV10 without spin, then relaxed each glass's atoms and volume at 0 K. The melts were cooled under a load, which was chosen to bring six trial glasses near their measured densities. So fast a quench leaves more disorder than a real glass has, and the composition may really crystallise or unmix.", "cell": "Number 3 of 6. One cell's values scatter about the glass's.", "atoms_in_the_cell": {"Ge": 17, "Sb": 48, "Te": 35}, "structure": {"method": "A learned potential's quench, last relaxed in r²SCAN+rVV10 by our DFT code.", "cubic_cell_side_angstrom": 14.669, "positions_angstrom": {"Ge": [[3.76, 10.78, 1.11], [9.14, 11.9, 7.66], [1.6, 6.31, 9.85], [13.72, 6.63, 9.81], [4.97, 13.88, 13.03], [1.26, 2.42, 8.65], [0.51, 13.19, 4.86], [8.47, 2.05, 10.31], [12.52, 0.98, 6.19], [1.31, 3.03, 0.65], [6.11, 10.04, 12.67], [5.59, 11.82, 14.34], [12.89, 14.58, 10.96], [8.81, 4.74, 13.31], [5.11, 6.88, 4.52], [11.88, 2.59, 9.45], [13.76, 13.64, 6.85]], "Sb": [[12.68, 11.55, 8.1], [8.04, 11.79, 0.74], [0.38, 5.68, 0.89], [14.26, 14.58, 2.73], [5.03, 5.66, 14.06], [10.31, 9.44, 1.69], [7.98, 9.85, 8.96], [10.29, 6.05, 11.43], [12.07, 11.71, 1.95], [3.56, 0.34, 2.32], [10.44, 13.3, 9.63], [4.68, 7.82, 12.12], [3.62, 1.51, 14.27], [0.48, 9.99, 7.53], [0.21, 8.08, 2.6], [4.45, 3.17, 5.78], [3.2, 12.74, 5.01], [6.39, 11.78, 4.49], [10.84, 4.32, 5.72], [9.39, 6.77, 5.03], [4.67, 4.11, 9.84], [12.89, 4.72, 11.54], [10.33, 7.82, 7.62], [9.12, 13.47, 13.24], [3.09, 8.57, 9.79], [0.01, 6.68, 12.92], [5.7, 11.06, 10.22], [11.75, 1.03, 3.61], [9.79, 2.85, 0.33], [11.52, 13.89, 0.11], [14.57, 10.48, 0.36], [1.28, 14.43, 13.5], [7.59, 0.98, 14.5], [0.02, 1.82, 11.8], [12.02, 7.61, 3.2], [5.78, 1.41, 3.87], [8.47, 9.66, 4.04], [10.84, 10.34, 6.2], [8.56, 4.39, 2.51], [1.38, 2.09, 3.2], [3.21, 7.0, 1.17], [3.43, 8.32, 6.03], [11.94, 5.44, 1.32], [12.78, 9.04, 10.63], [3.48, 5.02, 3.4], [4.84, 0.06, 8.59], [7.68, 6.62, 0.24], [2.71, 10.1, 3.8]], "Te": [[12.42, 8.44, 13.41], [2.88, 12.79, 11.82], [13.05, 7.04, 7.24], [13.11, 12.48, 12.88], [6.14, 8.52, 2.69], [12.79, 4.04, 3.66], [5.94, 9.84, 6.49], [9.69, 4.33, 9.24], [13.73, 3.16, 7.06], [6.75, 13.65, 10.78], [11.05, 12.89, 4.28], [2.73, 11.78, 7.63], [9.88, 10.58, 11.0], [10.62, 1.58, 11.94], [2.34, 4.76, 11.86], [1.72, 12.49, 1.29], [6.88, 5.92, 6.2], [7.58, 13.58, 6.3], [2.61, 1.15, 6.59], [1.29, 6.34, 4.76], [2.6, 4.95, 7.82], [0.8, 10.17, 10.64], [2.38, 9.28, 14.0], [14.56, 10.57, 4.61], [6.18, 7.01, 9.88], [8.83, 2.59, 4.76], [10.34, 0.94, 7.72], [3.51, 1.56, 10.58], [0.32, 14.25, 9.08], [13.63, 2.23, 14.4], [6.37, 2.41, 7.92], [8.04, 14.2, 2.26], [8.44, 8.91, 13.16], [6.88, 3.34, 12.09], [5.92, 3.43, 1.9]]}}, "density": {"method": "The volume that VASP's r²SCAN+rVV10 gave after the learned potential's quench.", "known_error": "It was about 4% under the measured density in 32 chalcogenide glasses and films.", "g_per_cm3": 6.07}, "thermal_conductivity": {"method": "Calculated by the harmonic theory of Allen and Feldman, in r²SCAN+rVV10 without spin, by our plane-wave PAW DFT code. That relaxed the cell's atoms again at its volume, to 0.003 eV/Å, and found its force constants by perturbation theory, at 300 eV and Γ. They were interpolated to 4×4×4 wavevectors. The long-ranged forces of the Born charges are left out in this cell, where the filled and empty levels at that k-point, which may be a defect's, lie within 0.5 eV, and the levels there are smeared by 0.05 eV. A mode's diffusivity sums its couplings to the others by the heat flux, and we gave that sum's delta function a Gaussian's standard deviation of 0.29 meV, which is four spacings of the lower half of the modes. The modes have Bose–Einstein statistics, and the structure is frozen at every temperature. Anharmonicity, the long free paths of sound waves, any electrons' heat and a film's interfaces are left out.", "known_error": "It usually reads low, and it failed its check on changes. For about 35 chalcogenide glasses and films at room temperature, it gave a median of about 0.75 of the measured value, and 0.6 to 1.15 for eight in ten. Most bulk selenides read about 0.7, as did Ge₂Sb₂Te₅, the best-measured film, while one laboratory's films and two Te-rich glasses mostly read high. It followed the changes among bulk Ge–Ga–Se glasses, but among like tellurides it did worse than assuming none. Other temperatures are unchecked, and many such glasses soften or crystallise below 600 K.", "at_300_k_w_per_m_k": 0.176, "along_x_y_and_z_at_300_k_w_per_m_k": [0.184, 0.185, 0.161], "by_temperature_w_per_m_k": {"100 K": 0.165, "150 K": 0.172, "200 K": 0.174, "250 K": 0.176, "300 K": 0.176, "400 K": 0.177, "500 K": 0.177, "600 K": 0.178}}, "notes_on_the_results": {"remarks": ["1 of the 6 melts showed Bragg peaks at first, and ended amorphous only when cooled again, faster."]}, "run_times": ["r²SCAN+rVV10 relaxation, perturbation theory and Allen–Feldman sums in our DFT code (100 atoms): 1,216 s on 16 vCPUs (AMD EPYC)."]}